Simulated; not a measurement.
{"step": "SiHCl3* → SiCl3* + H*", "covered_by": "F*, 12 in the cell, or 12.3 a nm²", "face": "CsCl-type RuSi(110)", "about": "Part of a network of reactions for the thermal atomic layer deposition of RuSi on itself. The slab was cut from the crystal at rev-vdW-DF2's lattice (a = 2.931 Å), and is 6.3 Å thick, with its lowest 50% of atoms held and Ru and Si outermost. In rev-vdW-DF2 it had the lowest surface energy of 8 endings of 5 low-index faces that aren't polar, each in its smallest cell, at chemical potentials midway between those of the film's equilibria with its two neighbouring solids. In rev-vdW-DF2's tests of this slab with Cl, CO and an adatom, a finer k-mesh than the energies' moved an energy of adsorption by up to 0.03 eV (1.5%), a wider cell (where the site was the same) by 0.02 eV (1.1%), and more held layers by 0.04 eV (2.2%), where the percentages are of those energies' mean size. The film is taken to be this form of the crystal, though it may grow in another, or be amorphous.", "method": "Plane-wave PAW DFT in our DFT code. rev-vdW-DF2 made the structures and vibrations, from starts that learned potentials proposed, and r²SCAN+rVV10, optB88-vdW and RPBE are single points on those structures. optB88-vdW is close kin to rev-vdW-DF2, so their agreement shows little. RPBE has no dispersion, so it binds large fragments too weakly, to the slab and to each other. A star marks what is adsorbed. Energies are electronic, with no zero-point energy unless they say so. PET-MAD ran with D3 dispersion. The slab is Ru32Si32, with its lowest 32 atoms held, in a cell of 0.97 nm² by 25 Å, with a dipole correction. Its k-mesh is 2×2 shifted for structures and 3×3 for energies, which are extrapolated from a Gaussian smearing of 0.2 eV. Each energy had a search for lower electronic states. rev-vdW-DF2's also tested for a magnet, and the other methods have spin only where it found one. In a bond or a structure the slab's atoms are marked (s) and the layer's (l), and z is from the slab's highest atom under the layer alone. Atoms count as bonded within 1.22 times the sum of their covalent radii plus 0.1 Å, and hollows of different stacking aren't told apart. Wavenumbers are with the slab held still, so by the reduced mass the stretch of a bond to one of its atoms is too low, by up to about half where that atom is much the lighter. The layer is held still too, so the stretch of a heavy atom's bond to one of its light atoms can be several times too low. The layer's copies are spectators, and whatever the equation names is added to them. Every structure has that same count, which stay whole on the slab but are arranged anew, and its energy is taken against the layer alone, as its own search arranged it, which needn't be the lowest way. What is added can squeeze the spectators into the rest of a small cell, which can cost more than on a wide face at this coverage. Only a metal atom that is added, bare or in a complex, may bond to spectators, and not if one of its ligands is their like. Any other bond to one counts as another species, and so as another step. Whether such a layer would form, or last at a process's temperature, isn't tested here. Each reactant and product is at its lowest found, in a cell of its own with the whole layer. But SiHCl3* was sought by landing the free molecule, so a lower form may lie behind a barrier. A path may pass through such a form, and the values still count from the given one.", "the_layer_alone_in_rev-vdW-DF2": {"copies_by_their_bonds": {"F to 1 Si": 10, "F to 1 Ru and 1 Si": 2}, "it_rebuilds_the_face": "It moves atoms of the slab by up to about 1.7 Å."}, "search": "The learned potential PET-MAD began 18 scans and 40 guesses with the bonds half made, tried tops in 144 further arrangements of the spectators, and refined the lowest.", "known_errors": ["Against 15 barriers of small molecules on Ru, Rh, Ir and NiAl, derived from measurements (three are those of functionals that match molecular beams, one of them RPBE), the mean absolute error was 0.41 eV (46% of the mean size) in rev-vdW-DF2, 0.50 (55%) in r²SCAN+rVV10, 0.35 (39%) in optB88-vdW and 0.16 (18%) in RPBE. On average rev-vdW-DF2 put the 7 from the gas 0.56 eV (77%) too low, the 5 splittings on the surface 0.29 eV (31%) too low and the 3 recombinations 0.28 eV (22%) too high. In rev-vdW-DF2, 29 differences between them of over 0.2 eV (0.87 on average) were 58% off, and 86% had the right sign. So rev-vdW-DF2 missed our pass mark (0.2 eV and 25%, with differences under 50% off and 85% right in sign). RPBE met it. Trends between faces are barely tested. No measured case had a halogen, a precursor or a large ligand, or was on Mo or a silicide.", "That check is of clean faces. Among spectators only two values were checked, water's binding among O on Ru and CO's barrier to burning among O on Rh (with 0.44 of a layer, against the measured 0.5), and the mean absolute error was 0.18 eV (20% of the mean size) in rev-vdW-DF2, 0.33 (37%) in r²SCAN+rVV10, 0.18 (21%) in optB88-vdW and 0.27 (30%) in RPBE. These are too few for a pass.", "A lower arrangement may exist. A fragment that is no step's reactant has seldom had such a start.", "Of 161 random states and tops on covered faces, a search twice as long from another seed found one lower by over 0.1 eV for 29 (18%), by 1.12 eV at most, and only a higher one for 25. It found one for 1 of the 2 that had none.", "In 14 random cases with no spin in the narrower cells, VASP's r²SCAN+rVV10 gave the saddles' heights over their two ends within 0.008 eV of this program's on average (1.0% of their mean size), and 0.04 eV at worst."], "outcome": "Its barrier is unknown, which doesn't show that the step is slow. At the top that was found, a spectator had reacted or been pushed off, or an atom of the slab had left its site. That may mean that the layer leaves it no room or reacts with it, or only that the search failed.", "reaction_energy_eV": {"covered": {"r²SCAN+rVV10": 0.41, "optB88-vdW": 0.74, "RPBE": 1.64, "signs": "agree"}}, "doubts": ["Some of these results are doubtful; see the notes after them."], "notes_on_the_results": {"doubts": ["SiHCl3*, with the layer, moves an atom of the slab by about 2.16 Å, so it doesn't simply lie on the face as that was cut.", "SiCl3*, with the layer, moves an atom of the slab by about 2.28 Å, so it doesn't simply lie on the face as that was cut.", "H*, with the layer, moves an atom of the slab by about 2.11 Å, so it doesn't simply lie on the face as that was cut.", "In rev-vdW-DF2 2 of 5 starts of H* didn't stay as they were. The lowest of those moved an atom of the surface by 2.4 Å, 0.26 eV above the given state."]}, "run_times": ["a search for a fragment's layers with the learned potential PET-MAD (84 atoms): 1,757 s on 16 vCPUs (AMD EPYC).", "anneals by molecular dynamics, and relaxations with a learned potential, and not DFT (76 atoms): 115 s on one shared H100.", "relaxations with a learned potential, and not DFT (76 atoms): 3 s on one shared H100.", "rev-vdW-DF2 relaxation of a slab in our DFT code, 4 runs (76 atoms): 64 to 122 s each on 16 vCPUs (AMD EPYC).", "rev-vdW-DF2 single point on a slab in our DFT code, with a search for lower electronic states, 4 runs (76 to 81 atoms): 35 to 651 s each on 16 vCPUs (AMD EPYC, Intel Xeon).", "a search for a fragment's poses with the learned potential PET-MAD (69 atoms): 406 s on 16 vCPUs (AMD EPYC).", "a search for a step's saddles with the learned potential PET-MAD, 2 runs (69 to 81 atoms): 1,324 to 1,968 s each on 16 vCPUs (AMD EPYC, Intel Xeon).", "a search for a fragment's poses among spectators with the learned potential PET-MAD (81 atoms): 635 s on 16 vCPUs (AMD EPYC).", "rev-vdW-DF2 search for a saddle and its ends in our DFT code, with the learned potential PET-MAD choosing the steps (81 atoms): 1,575 s on 16 vCPUs (Intel Xeon).", "r²SCAN+rVV10 single point on a slab in our DFT code, with a search for lower electronic states, 2 runs (76 to 81 atoms): 131 to 136 s each on 16 vCPUs (AMD EPYC, Intel Xeon).", "optB88-vdW single point on a slab in our DFT code, with a search for lower electronic states, 2 runs (76 to 81 atoms): 57 to 61 s each on 16 vCPUs (Intel Xeon).", "RPBE single point on a slab in our DFT code, with a search for lower electronic states, 2 runs (76 to 81 atoms): 21 to 47 s each on 16 vCPUs (AMD EPYC, Intel Xeon).", "rev-vdW-DF2 force constants of an adsorbate by finite differences in our DFT code (81 atoms): 415 s on 16 vCPUs (Intel Xeon)."]}